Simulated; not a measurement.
{"material": "C2/c Nb₂O₅(100) on P-6m2 WN(0001)", "what": "A dielectric film's permittivity, and the inverse capacitance of its ideal interface, calculated in r²SCAN+rVV10", "check_against_measurements": "The interface capacitance from this method failed its check against measurements, so it is only an ideal, abrupt interface's and shouldn't be taken for a real device's. On six measured capacitors it did worse than guessing, being about 60 m²/F too low for two of amorphous Al₂O₃, for which sapphire stood in, and from 7 too low to 9 too high for the others. The permittivities were far better than guessing, but also missed the bars that were set beforehand: the static one through a few crystals with soft modes, and the electronic one narrowly.", "cell": {"method": "Both lattices are from r²SCAN+rVV10 in VASP, and the electrode is strained to fit the film. This is the pair's smallest fit, whose faces needn't be those that would grow. The learned potential PET-MAD, with D3's dispersion, relaxed 32 placings and chose the endings and how the two lie. r²SCAN+rVV10 in our DFT code then relaxed the stack to 0.01 eV/Å, within any symmetry that it nearly had, and with the electrode's last 3 Å held where that potential left it. The DFT runs have no spin. It wasn't searched for unstable modes, and nothing tests whether the two would react.", "film": {"bulk_lattice_lengths_A": [12.77, 4.868, 5.545], "atoms": 56, "thickness_between_outer_atoms_A": 23.5, "plane_at_the_interface_before_relaxing": "2 O"}, "electrode": {"bulk_lattice_lengths_A": [2.845, 2.845, 2.888], "atoms": 32, "thickness_between_outer_atoms_A": 10.0, "plane_at_the_interface_before_relaxing": "4 W", "strain_in_the_plane": "−1.2% and −2.5%"}, "shortest_distance_across": "1.97 Å, from the electrode's W to the film's O"}, "definitions": "The permittivity is along the film's normal. For a film of thickness t, 1/C per area is t/(ε ε₀) plus this one interface's inverse capacitance, and a capacitor's other interface adds its own. t counts from where the film would begin if all its atoms had the density of its middle, and each Å by which that plane is moved into the film adds 11.29/ε m²/F. A negative value only means that the film acts thinner than t. The added oxide thickness is the same quantity in Å of SiO₂. The electrode's imperfect screening is included. A small part of that, the Fermi level's rise within its bands, was worked out from its levels outside the program. Here t counts from 1.18 Å above the electrode's highest atom. Our DFT code's own output counts t from the input's dielectric_boundary, midway between the two sides, and lacks that small part, so it prints another value.", "with_relaxed_ions": {"method": "r²SCAN+rVV10, on 6×5 k-points with 0.15 eV of Gaussian smearing. A charged sheet over the film draws in 3×10¹² electrons per cm², and the values come from a straight line through the potential's change in the film. The ions relax in its field, at 0 K, with the film free along its normal and in shear but clamped in its plane. Constant forces cancel those that the first relaxation left.", "program": "Our DFT code (PAW, 500 eV)", "known_error": "The permittivity was a median of 4% from measurements at room temperature, on 39 crystals, but four of the five measured above 30 came out 18 to 110% too high. The inverse capacitance failed its check, and in trials on about 40 stacks a thicker film, a tighter relaxation or an electrode's finer k-mesh moved it by up to 0.8 m²/F, but for one that then fell into another structure.", "warnings": ["Some of these results are doubtful; see the notes after them."], "errors_from_the_lines_bend_and_any_leak_alone": {"permittivity": 4.0, "inverse_capacitance_m2_per_F": 0.4}, "static_permittivity": 39.8, "inverse_interface_capacitance_m2_per_F": 0.1, "added_oxide_thickness_A": 0.0, "notes_on_the_results": {"warnings": ["The gate stack's results may be inaccurate because the permittivity varies by 11.2% near the middle of the film. Use a thicker film of one material.", "So high a permittivity rests on a soft mode, and is very sensitive to the lattice and the temperature."]}}, "with_frozen_ions": {"method": "r²SCAN+rVV10, on 6×5 k-points with 0.15 eV of Gaussian smearing. A charged sheet over the film draws in 3×10¹² electrons per cm², and the values come from a straight line through the potential's change in the film. The ions are frozen.", "program": "Our DFT code (PAW, 500 eV)", "known_error": "The permittivity was 5% too high on average, against 36 measured crystals. This inverse capacitance wasn't compared with measurements. A k-mesh twice as fine moved it by up to 0.3 m²/F on ten electrodes. VASP repeated it within 0.5 on five of the six stacks that had a value in both codes.", "errors_from_the_lines_bend_and_any_leak_alone": {"permittivity": 0.04, "inverse_capacitance_m2_per_F": 0.2}, "electronic_permittivity": 5.79, "inverse_interface_capacitance_m2_per_F": -1.4, "added_oxide_thickness_A": -0.5}, "bulk_crystal": {"method": "The dielectric response of the film's bulk crystal in r²SCAN+rVV10, along the film's normal, at 0 K and in a fixed cell", "program": "our DFT code", "known_error": "Against measurements, the electronic value was 5% too high on average (41 crystals). The static one was a median of 5% off (43), but up to 60% too high where a mode is soft, and over three times too high in rutile.", "pressure_at_this_lattice_GPa": 0.1, "static_permittivity": 39.3, "electronic_permittivity": 5.78}, "structure": {"about": "As relaxed above. The first 56 atoms are the film's.", "cell_in_the_plane_A": [[4.868, 0.0], [0.0, 5.545]], "symbols": "O O Nb Nb O O O O O O Nb Nb O O O O Nb Nb O O O O O O Nb Nb O O O O Nb Nb O O O O O O Nb Nb O O O O Nb Nb O O O O O O Nb Nb O O N W N W N W N W N W N W N W N W N W N W N W N W N W N W N W N W", "positions_A": "2.57 3.30 41.35; 2.23 0.53 41.35; 3.48 1.67 40.56; 1.32 4.45 40.56; 4.72 0.27 40.54; 0.08 3.04 40.54; 1.90 4.56 38.76; 2.90 1.79 38.76; 0.24 0.92 37.43; 4.56 3.70 37.43; 1.22 5.01 37.04; 3.58 2.23 37.04; 2.05 3.13 36.22; 2.75 0.36 36.22; 0.32 4.84 35.13; 4.49 2.07 35.13; 1.14 2.96 34.31; 3.66 0.19 34.32; 2.12 1.50 33.93; 2.68 4.27 33.93; 4.35 0.66 32.60; 0.45 3.43 32.59; 2.68 2.59 31.26; 2.12 5.36 31.26; 3.66 1.13 30.88; 1.14 3.91 30.87; 4.49 4.79 30.06; 0.32 2.02 30.06; 2.75 0.96 28.97; 2.05 3.74 28.97; 3.57 4.63 28.14; 1.22 1.85 28.16; 4.56 3.16 27.77; 0.24 0.39 27.77; 1.92 2.32 26.44; 2.89 5.09 26.42; 0.24 4.24 25.07; 4.55 1.48 25.11; 1.19 2.75 24.73; 3.55 0.03 24.68; 2.05 0.91 23.89; 2.74 3.68 23.91; 0.30 2.59 22.79; 4.46 -0.14 22.79; 1.09 0.76 21.87; 3.60 3.51 22.09; 2.11 4.81 21.55; 2.66 2.06 21.60; 4.39 3.95 20.35; 0.54 1.19 20.17; 2.81 0.62 19.12; 2.13 3.59 18.06; 3.67 4.58 18.77; 1.38 1.69 18.28; 4.57 2.66 17.93; 0.22 5.47 17.88; 1.45 5.26 6.00; 4.71 5.26 7.15; 1.47 5.26 8.68; 4.71 5.26 10.08; 1.46 5.26 11.53; 4.70 5.23 12.98; 1.43 5.21 14.41; 4.73 5.31 15.92; 1.45 2.49 6.00; 4.71 2.48 7.15; 1.47 2.48 8.68; 4.71 2.48 10.08; 1.46 2.48 11.54; 4.71 2.51 13.00; 1.41 2.53 14.44; 4.65 2.53 15.97; 3.89 1.10 6.00; 2.28 1.10 7.15; 3.90 1.10 8.68; 2.28 1.10 10.08; 3.88 1.10 11.54; 2.26 1.10 12.99; 3.94 1.11 14.37; 2.27 1.09 15.78; 3.89 3.87 6.00; 2.28 3.87 7.15; 3.90 3.87 8.68; 2.27 3.87 10.09; 3.89 3.87 11.52; 2.28 3.87 13.01; 3.86 3.89 14.48; 2.24 3.85 16.01"}, "run_times": ["structure search with the learned potential PET-MAD and D3 (88 atoms): 205 s on 16 vCPUs (AMD EPYC).", "r²SCAN+rVV10 relaxation of the stack in our DFT code (88 atoms): 815 s on 16 vCPUs (AMD EPYC).", "r²SCAN+rVV10 gating of the stack with frozen ions in our DFT code (88 atoms): 471 s on 16 vCPUs (Intel Xeon).", "r²SCAN+rVV10 gating of the stack with relaxed ions in our DFT code (88 atoms): 1,729 s on 32 vCPUs (AMD EPYC).", "r²SCAN+rVV10 dielectric response of the bulk crystal in our DFT code (14 atoms): 146 s on 16 vCPUs (AMD EPYC)."]}